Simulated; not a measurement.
{"formula": "SrAcVO4", "space_group": "I4mm", "property": "band gap", "method": {"name": "HSE06, without phonons or spin–orbit coupling, but for the values that name the coupling", "program": "dft", "known_error": "In our tests on seven magnetic oxides of Ti or V, HSE06's gap was 0.9 to 2.2 eV wider than the measured one."}, "notes": ["Whether the gap is direct is judged in the zone of the magnetic cell, which is twice as large as the crystal's primitive cell and folds its bands.", "HSE06 can hold up moments and open a false gap in a compound that is really a metal, as many with one d electron or a mixed valence are.", "That is with the moments along c, and is only an estimate, since a magnet's band edges may be other states in the two methods.", "The remaining notes are on the crystal's structure and ground state.", "r²SCAN+U can choose the wrong magnetic order, or give one to a crystal that really has none."], "structure": {"cell": {"a": 3.9, "c": 12.975}, "sites": [["Sr", "2a", 0, 0, 0], ["Ac", "2a", 0, 0, 0.2863], ["V", "2a", 0, 0, 0.6363], ["O", "2a", 0, 0, 0.4734], ["O", "2a", 0, 0, 0.8072], ["O", "4b", 0, 0.5, 0.1427]], "relaxed_in": "r²SCAN+U (U = 1 eV on V)", "starting_structure": "a calculated one from the Alexandria database"}, "values": {"band_gap_eV": 2.07, "gap_type": "direct", "least_direct_gap_eV": 2.07, "band_gap_with_spin_orbit_eV": 2.07, "sizes_of_the_largest_moments_within_atomic_spheres_μB": {"V": 1.46}}, "ground_state": {"method": "r²SCAN+U", "program": "dft", "energy_above_hull_meV_per_atom": 0, "band_gap_eV": 0.8, "band_gap_with_spin_orbit_eV": 0.8, "magnetic_order": "antiferromagnetic"}, "notes_on_the_results": {"notes": ["Spin–orbit coupling doesn't change the gap in r²SCAN+U on this structure, and so is taken not to change HSE06's."]}, "run_times": {"this_property": ["HSE06 single point with band energies (14 atoms, 36 k-points, bands at 3 k-points, spin-polarised): 44 s on 32 vCPUs (Intel Xeon)."]}}